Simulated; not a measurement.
{"formula": "Li3CeY2Te6", "space_group": "C2/m", "property": "magnetic ground state among collinear orders", "method": {"name": "r²SCAN+rVV10", "program": "dft", "known_error": "On compounds of Ce, Yb and the actinides in our tests, it told rightly whether a magnet has a net moment or is an antiferromagnet in 29 of 41, and gave moments to 30 of 43 that have no magnetic order. Its competing phases and elements may have used any of our builds. Put on one zero, their energies agreed within 0.13 meV per atom in nine of ten, but about one magnetic run in fifty ended in another state."}, "notes": ["The moments are spins alone, and a site's is that within a sphere whose radius is about 0.4 of its atom's shortest bond.", "The values with spin–orbit coupling rest on a further run, with no atom moved and the spins started along c. All the others leave it out. A small change in Ce's spin doesn't show that the coupling matters little.", "r²SCAN leaves the 4f electron of trivalent Ce at the Fermi level, which can make an insulator a metal. A partly filled 4f shell has several states in r²SCAN, and a calculation can end in one that is up to 0.1 eV per atom above the lowest.", "Beside the open 4f shell of trivalent Ce, Eu or Yb, the gap in r²SCAN+rVV10 usually opens at the 4f levels, and was 4 to 8 times too narrow in our tests on five oxides.", "The moment on Ce is the spin alone, without the orbital moment, which opposes the spin and is usually larger."], "caution": "Some of these results are doubtful; see the notes after them.", "values": {"magnetic_order": "ferromagnetic", "kind_of_order_is_decided_in_this_method": false, "net_moment_μB_per_formula_unit": 1.0, "magnetisation_T": 0.033, "site_moments_μB": {"Ce": 1.04}, "with_spin_orbit": {"sizes_of_spin_moments_μB": {"Ce": 1.03}, "net_spin_moment_μB_per_formula_unit": 0.99}, "without_it_on_the_same_k_points": {"sizes_of_spin_moments_μB": {"Ce": 1.04}, "net_spin_moment_μB_per_formula_unit": 1.0}, "list_of_orders": [{"order": "spins opposed in all of the Ce–Ce pairs at 7.47 Å and none at 7.59 Å", "energy_meV_per_magnetic_atom": -0.1}, {"order": "spins opposed in none of the Ce–Ce pairs at 7.47 Å and 2/3 at 7.59 Å", "energy_meV_per_magnetic_atom": -0.1}, {"order": "spins opposed in all of the Ce–Ce pairs at 7.47 Å and 2/3 at 7.59 Å", "energy_meV_per_magnetic_atom": 0.0}, {"order": "parallel spins", "energy_meV_per_magnetic_atom": 0}]}, "structure": {"cell": {"a": 7.589, "b": 13.146, "c": 7.467, "beta": 109.81}, "sites": [["Li", "2a", 0, 0, 0], ["Li", "4g", 0, 0.3337, 0], ["Ce", "2d", 0, 0.5, 0.5], ["Y", "4h", 0, 0.1668, 0.5], ["Te", "4i", 0.2436, 0, 0.7582], ["Te", "8j", 0.243, 0.1712, 0.2428]], "relaxed_in": "r²SCAN+rVV10", "starting_structure": "a calculated one from the Alexandria database"}, "ground_state": {"method": "r²SCAN+rVV10", "program": "dft", "energy_above_hull_meV_per_atom": 7}, "notes_on_the_results": {"notes": ["By their coarse meshes of k-points, the list's energies can be several meV off.", "The magnetic order is undecided, since the lowest states are too close to rank with confidence. One of them has opposed spins and no net moment, and the values are for another. The spins lie 7.5 Å or more apart and hardly couple, so they would be paramagnetic at all but the lowest temperatures.", "No state is clearly lower than this one, of those found from seven collinear starts. The list's distances and energies, per Ce, are from rougher runs with fewer k-points, on the structure relaxed from parallel spins. With the full k-points, and relaxed only where that promised a gain, the best other state lies 0.1 meV per Ce lower. That is so slight that parallel spins are shown by convention. The list leaves out the state without moments, which lies at +674."]}}